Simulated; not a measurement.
{"formula": "Sr2CrN3", "space_group": "P-1", "property": "point defect", "of": {"defect": "interstitial H"}, "method": {"name": "DD-RSH-CAM supercell at one k-point, with the atoms held where r²SCAN left them after a search in PBEsol, and corrected for its size", "program": "VASP 6.6.1, with our DFT code for the band gap and the permittivities, and pydefect 0.10.1 for the correction", "known_error": "Hydrogen's levels were 0.13 eV from measured ones on average in eight semiconductors."}, "notes": ["Charges from +1 to −1 were calculated, in a supercell of 60 atoms whose images lie 9.5 Å apart. There, at one mean-value k-point, away from Γ, VASP relaxed 13 defect structures with PBEsol, and then, with r²SCAN, the best at each charge that the defect held. A relaxation stops, often at its first step in the second functional, once it is predicted to gain under 4 meV more in the first or 8 meV in the second, and that gain is counted. One that runs out of steps may have up to 50 meV left. The size correction (after Kumagai and Oba) uses a static permittivity of 14.7 to 16.5 by axis.", "VASP then ran DD-RSH-CAM on three of the defect's structures and on the perfect cell, with the atoms held. Those are the states that were stable in r²SCAN or might become so, and the hybrid hasn't tested any other charge. The valence-band top is the perfect cell's highest level, moved by r²SCAN's step from its k-point to the true top, and the gap of 2.8 eV is DD-RSH-CAM's by our DFT code. DD-RSH-CAM's share of exact exchange falls from 100% at short range to 16% at long range, which is the inverse of the crystal's electronic permittivity, and is half way between at 0.4 Å. Where a band edge is made of d levels whose shell isn't full, DD-RSH-CAM's gap can be far too wide: by 1 to 3 eV in the monoxides from MnO to NiO (Liu et al., 2020, J. Phys.: Condens. Matter 32, 015502). In our tests it is 0.7 eV too wide in TiO₂, whose shell is empty, and in LiCoO₂, whose cobalt has no moment, it is 6.5 eV where HSE06 gives 4.2."], "caution": "Some of these results are doubtful; see the notes after them.", "structure": {"cell": {"a": 5.716, "b": 5.952, "c": 6.644, "alpha": 72.94, "beta": 67.99, "gamma": 64.38}, "sites": [["Sr", "2i", 0.0839, 0.1851, 0.1699], ["Sr", "2i", 0.3416, 0.557, 0.3032], ["Cr", "2i", 0.3617, 0.0575, 0.6819], ["N", "2i", 0.1327, 0.3542, 0.7372], ["N", "2i", 0.3089, 0.9163, 0.4923], ["N", "2i", 0.4003, 0.8377, 0.909]], "relaxed_in": "r²SCAN", "starting_structure": "a measured one from the Crystallography Open Database"}, "values": {"host_band_gap_eV": 2.8, "stable_charges": null, "transition_levels": null}, "ground_state": {"method": "r²SCAN", "program": "our DFT code", "energy_above_hull_meV_per_atom": 0, "magnetic_order": "none"}, "notes_on_the_results": {"notes": ["The defect seems to be neutral at every Fermi level, with no level found in the gap. No positive state was found to be stable in the gap. No negative state was found to be stable in the gap.", "Counting from the valence-band top, the study from r²SCAN's energies, in HSE06's gap of 2.0 eV, has (+1/−1) at 1.24 eV. That puts (+1/−1) 0.71 eV below HSE06's conduction-band bottom.", "At a charge of 0, with one unpaired electron, it has 1 N at 1.03 Å.", "At a charge of 0, DD-RSH-CAM leaves a force of 2.3 eV/Å, net of any in the perfect cell, on an atom, so that state might gain up to some tenths of an eV by relaxing.", "At a charge of 0 the host's own atoms have taken moments in the hybrid, which the runs without spin lack. That can make it far too stable, so these levels and energies can't be trusted.", "In our runs such a defect very seldom keeps an odd electron at every Fermi level, so another stable charge and its level may well have been missed. Only its likeliest places were calculated, so a lower one may have been missed. Only the nearest neighbours are listed, so longer bonds may be left out.", "The remaining notes are on the crystal's structure and ground state.", "At its size, the gap in r²SCAN is typically 20 to 40% too narrow, by our tests, and can be under half the real one."]}, "run_times": {"this_property": ["Our DFT code, r²SCAN DFPT permittivity and Born charges with their ground state (12 atoms, 120 k-points, further k-points of its own for the field's response): 41 s on 16 vCPUs (AMD EPYC).", "Our DFT code, RPA@r²SCAN dielectric matrix at one q-point with its ground state (12 atoms, 4 k-points, 779 empty bands, 150 eV screening cutoff): 15 s on 16 vCPUs (AMD EPYC).", "Our DFT code, DD-RSH-CAM single point (12 atoms, 100 k-points): 2.5 min on 16 vCPUs (AMD EPYC).", "Our DFT code, DD-RSH-CAM's screened stand-in single point with band energies (12 atoms, 100 k-points, bands at 6 k-points): 3.4 min on 16 vCPUs (AMD EPYC).", "Our DFT code, r²SCAN single point (12 atoms, 48 k-points): 9 s on 4 vCPUs (AMD EPYC).", "Our DFT code, HSE06 single point with band energies (12 atoms, 100 k-points, bands at 6 k-points): 2.6 min on 16 vCPUs (AMD EPYC).", "Our DFT code, r²SCAN single point with band energies (12 atoms, 100 k-points, bands at 4 k-points): 16 s on 4 vCPUs (AMD EPYC).", "Our DFT code, r²SCAN DFPT Γ-point phonons, permittivity and Born charges with their ground state (12 atoms, 120 k-points, further k-points of its own for the field's response): 59 s on 16 vCPUs (AMD EPYC).", "pydefect, finite-size charge corrections, 22 runs: 2 to 3 s each on 4 vCPUs, summing to 51 s.", "Its runs, timed or not, include those on the perfect crystal, and the semilocal search for the defect's structures."]}}